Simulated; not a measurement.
{"formula": "Cs3NaZn2Cl8", "space_group": "P-3m1", "property": "spin–orbit splittings at the band edges", "method": {"name": "r²SCAN with spin–orbit coupling", "program": "dft", "known_error": "In our tests on 11 semiconductors with no atom heavier than tellurium, r²SCAN's split-off energies were typically 5% under the measured ones (in Carrier and Wei, arXiv:cond-mat/0403409), while its gaps are usually too narrow, and its spin splittings have had only one test against measurement (Sakano et al., arXiv:1205.3005)."}, "notes": ["The bands, and so the gap, were made self-consistent with spin–orbit coupling, with no atom moved.", "The crystal has an inversion, which with time reversal keeps every level twofold, so no band's spins are split.", "The remaining notes are on the crystal's structure and ground state.", "The gap of a halide in r²SCAN+rVV10 is typically 25 to 35% too narrow, by our tests."], "values": {"r²SCAN_gap_without_the_coupling_eV": 5.33, "r²SCAN_gap_with_the_coupling_eV": 5.29, "valence_top_at": "Γ", "conduction_bottom_at": "Γ", "valence_spin_splitting_meV": 0, "valence_spin_splitting_coefficient_α_eV_Å": 0, "conduction_spin_splitting_meV": 0, "conduction_spin_splitting_coefficient_α_eV_Å": 0}, "structure": {"cell": {"a": 7.221, "c": 9.43}, "sites": [["Cs", "1a", 0, 0, 0], ["Cs", "2d", "1/3", "2/3", 0.368], ["Na", "1b", 0, 0, 0.5], ["Zn", "2d", "1/3", "2/3", 0.7844], ["Cl", "2d", "1/3", "2/3", 0.0176], ["Cl", "6i", 0.1672, 0.8328, 0.6852]], "relaxed_in": "r²SCAN+rVV10", "starting_structure": "a calculated one from the Alexandria database"}, "ground_state": {"method": "r²SCAN+rVV10", "program": "dft", "energy_above_hull_meV_per_atom": 9, "magnetic_order": "none"}, "notes_on_the_results": {"notes": ["Without the coupling, neither edge is a threefold level that lies clear of the other bands, so no split-off energy is given."]}, "run_times": {"this_property": ["r²SCAN single point, 2 runs (14 atoms): 5 s (36 k-points) and 7 s (100 k-points) on 4 vCPUs (AMD EPYC).", "r²SCAN single point with band energies, 2 runs (14 atoms, 36 k-points): 5 s (bands at 3 k-points) and 9 s (bands at 24 k-points) on 4 vCPUs (AMD EPYC).", "r²SCAN+SOC single point with band energies (14 atoms, 36 k-points, with a search for the band edges over many further k-points): 15 s on 16 vCPUs (Intel Xeon).", "Together these used 5.7 vCPU-minutes."]}}